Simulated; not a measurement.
{"formula": "Zn2(BO3)(OH)·H2O", "space_group": "P1", "property": "electric field gradients and quadrupole couplings", "method": {"name": "r²SCAN+rVV10", "program": "dft", "known_error": "In our tests on 74 crystals, 83 quadrupole couplings of various elements lay typically 10% from the measured ones, and within 25% four times in five, though small ones can be far off."}, "notes": ["The gradients are for atoms at rest. Vzz is the tensor's principal value of largest size. A coupling is the size of eQVzz/h, for the isotope's tabulated quadrupole moment Q (Stone, IAEA, INDC(NDS)-0833, 2021). A site's number counts its element's sites in the structure's order.", "Our tests had no ²H. Where water or a CH₃, NH₃ or NH₄ group turns, a measured coupling is an average, and can be far smaller.", "The remaining notes are on the crystal's structure and ground state.", "The gap in r²SCAN+rVV10 is typically 20 to 30% too narrow, by our tests."], "caution": "Some of these results are doubtful; see the notes after them.", "values": {"sites": {"Zn1": {"Vzz_1e21_V_per_m2": -1.64, "asymmetry": 0.87, "isotope": "67Zn", "quadrupole_coupling_size_MHz": 4.85, "highest_NQR_line_MHz": 1.31}, "Zn2": {"Vzz_1e21_V_per_m2": -4.6, "asymmetry": 0.08, "isotope": "67Zn", "quadrupole_coupling_size_MHz": 13.6, "highest_NQR_line_MHz": 4.07}, "H1": {"Vzz_1e21_V_per_m2": 2.91, "asymmetry": 0.08, "isotope": "2H", "quadrupole_coupling_size_MHz": 0.201, "highest_NQR_line_MHz": 0.155}, "H2": {"Vzz_1e21_V_per_m2": 4.33, "asymmetry": 0.01, "isotope": "2H", "quadrupole_coupling_size_MHz": 0.299, "highest_NQR_line_MHz": 0.225}, "H3": {"Vzz_1e21_V_per_m2": 2.42, "asymmetry": 0.1, "isotope": "2H", "quadrupole_coupling_size_MHz": 0.167, "highest_NQR_line_MHz": 0.13}, "B": {"Vzz_1e21_V_per_m2": 2.57, "asymmetry": 0.02, "Vzz_axis": "at 90° to its shortest bond (to O)", "isotope": "11B", "quadrupole_coupling_size_MHz": 2.53, "highest_NQR_line_MHz": 1.26}, "O1": {"Vzz_1e21_V_per_m2": 11.2, "asymmetry": 0.28, "isotope": "17O", "quadrupole_coupling_size_MHz": 6.92, "highest_NQR_line_MHz": 2.05}, "O2": {"Vzz_1e21_V_per_m2": -5.7, "asymmetry": 0.85, "isotope": "17O", "quadrupole_coupling_size_MHz": 3.53, "highest_NQR_line_MHz": 0.956}, "O3": {"Vzz_1e21_V_per_m2": -6.57, "asymmetry": 0.86, "isotope": "17O", "quadrupole_coupling_size_MHz": 4.07, "highest_NQR_line_MHz": 1.1}, "O4": {"Vzz_1e21_V_per_m2": 5.95, "asymmetry": 0.91, "isotope": "17O", "quadrupole_coupling_size_MHz": 3.68, "highest_NQR_line_MHz": 0.989}, "O5": {"Vzz_1e21_V_per_m2": -10.9, "asymmetry": 0.86, "isotope": "17O", "quadrupole_coupling_size_MHz": 6.73, "highest_NQR_line_MHz": 1.82}}}, "structure": {"cell": {"a": 4.871, "b": 4.969, "c": 5.8, "alpha": 88.73, "beta": 91.39, "gamma": 119.29}, "sites": [["Zn", "1a", 0, 0, 0], ["Zn", "1a", 0.3373, 0.6764, 0.7588], ["H", "1a", 0.0941, 0.8521, 0.3907], ["H", "1a", 0.267, 0.5096, 0.3656], ["H", "1a", 0.7525, 0.8545, 0.388], ["B", "1a", 0.6658, 0.3424, 0.8916], ["O", "1a", 0.3686, 0.7141, 0.4304], ["O", "1a", 0.3891, 0.3494, 0.9089], ["O", "1a", 0.6633, 0.0664, 0.8871], ["O", "1a", 0.9423, 0.6166, 0.879], ["O", "1a", 0.9806, 0.9649, 0.3415]], "relaxed_in": "r²SCAN+rVV10", "starting_structure": "a calculated one from the Open Quantum Materials Database"}, "ground_state": {"method": "r²SCAN+rVV10", "program": "dft", "energy_above_hull_meV_per_atom": 37, "magnetic_order": "none"}, "notes_on_the_results": {"notes": ["By Löwdin's projections, B's p orbital along the axis of Vzz holds 0.55 electrons, and the two across it 0.63 each on average. These counts move charge from anions to cations, so they compare only between sites with like neighbours, and to about 0.03 electron. In our tests an imbalance of under 0.2 electron followed the gradient poorly.", "Where the asymmetry is near 1, Vzz's sign and axis say little."]}, "run_times": {"this_property": ["r²SCAN+rVV10 single point with electric field gradients (11 atoms, 336 k-points): 18 s on 16 vCPUs (Intel Xeon).", "r²SCAN+rVV10 single point (11 atoms, 336 k-points): 27 s on 16 vCPUs (Intel Xeon).", "Together these used 12 vCPU-minutes."]}}